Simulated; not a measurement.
{"formula": "FePd6Cu5", "space_group": "Cmmm", "property": "Bader charges", "method": {"name": "r²SCAN, with Bader's analysis of the density", "program": "our DFT code", "known_error": "In our tests on over 100 crystals, our DFT code's and VASP's mean charges of an element differed by 0.01 e in the median, and by about 0.3 e at most, in perchlorates, where our DFT code's match a calculation with all the electrons."}, "notes": ["A Bader charge is not an oxidation state: in a salt it's usually smaller, and in an alloy it also counts how the atoms share the space.", "Our own script averages the atoms' charges, and gives any maximum of the density on a bond between two like atoms of a non-metal or metalloid to those atoms.", "Electrons between the atoms, as in an electride, count as an atom's unless the density has a maximum there.", "The remaining notes are on the crystal's structure and ground state.", "r²SCAN can give a metal moments that are too large, or that the real one lacks, and can choose the wrong order."], "values": {"mean_charges_e": {"Fe": 0.85, "Pd": -0.33, "Cu": 0.23}, "mean_basin_volumes_Å3": {"Fe": 10.2, "Pd": 15.8, "Cu": 11.0}}, "structure": {"cell": {"a": 4.223, "b": 12.65, "c": 5.983}, "sites": [["Fe", "2a", 0, 0, 0], ["Pd", "4l", 0, 0.5, 0.2482], ["Pd", "8n", 0, 0.1657, 0.2498], ["Cu", "2d", 0, 0, 0.5], ["Cu", "4i", 0, 0.3319, 0], ["Cu", "4j", 0, 0.3333, 0.5]], "relaxed_in": "r²SCAN", "starting_structure": "a calculated one from the Alexandria database"}, "ground_state": {"method": "r²SCAN", "program": "our DFT code", "energy_above_hull_meV_per_atom": 0, "magnetic_order": "ferromagnetic"}, "run_times": {"this_property": ["Our DFT code, r²SCAN single point with Bader charges (12 atoms, 576 k-points, spin-polarised): 70 s on 16 vCPUs (AMD EPYC)."]}}